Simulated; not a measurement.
{"step": "HCl* → Cl* + H*", "covered_by": "SiCl*, 6 in the cell, or 5.4 a nm²", "face": "CoSi₂(111)", "about": "Part of a network of reactions for the thermal atomic layer deposition of CoSi2 on itself. The slab was cut from the crystal at rev-vdW-DF2's lattice (a = 5.349 Å), and is 10.7 Å thick, with its lowest 50% of atoms held and Si outermost. In rev-vdW-DF2 it had the lowest surface energy of 18 endings of 9 low-index faces that aren't polar, each in its smallest cell, at chemical potentials midway between those of the film's equilibria with its two neighbouring solids. In rev-vdW-DF2's tests of this slab with Cl, CO and an adatom, a finer k-mesh than the energies' moved an energy of adsorption by up to 0.02 eV (1.6%), a wider cell (where the site was the same) by 0.01 eV (1.2%), and more held layers by 0.09 eV (7.5%), where the percentages are of those energies' mean size.", "method": "Plane-wave PAW DFT in our DFT code. rev-vdW-DF2 made the structures and vibrations, from starts that learned potentials proposed, and r²SCAN+rVV10, optB88-vdW and RPBE are single points on those structures. optB88-vdW is close kin to rev-vdW-DF2, so their agreement shows little. RPBE has no dispersion, so it binds large fragments too weakly, to the slab and to each other. A star marks what is adsorbed. Energies are electronic, with no zero-point energy unless they say so. PET-MAD ran with D3 dispersion. The slab is Co36Si72, with its lowest 54 atoms held, in a cell of 1.12 nm² by 27.5 Å, with a dipole correction. Its k-mesh is 2×2 shifted for structures and 3×3 shifted for energies, which are extrapolated from a Gaussian smearing of 0.2 eV. Each energy had a search for lower electronic states. rev-vdW-DF2's also tested for a magnet, and the other methods have spin only where it found one. In a bond or a structure the slab's atoms are marked (s) and the layer's (l), and z is from the slab's highest atom under the layer alone. Atoms count as bonded within 1.22 times the sum of their covalent radii plus 0.1 Å, and hollows of different stacking aren't told apart. Wavenumbers are with the slab held still, so by the reduced mass the stretch of a bond to one of its atoms is too low, by up to about half where that atom is much the lighter. The layer is held still too, so the stretch of a heavy atom's bond to one of its light atoms can be several times too low. The layer's copies are spectators, and whatever the equation names is added to them. Every structure has that same count, which stay whole on the slab but are arranged anew, and its energy is taken against the layer alone, as its own search arranged it, which needn't be the lowest way. What is added can squeeze the spectators into the rest of a small cell, which can cost more than on a wide face at this coverage. Only a metal atom that is added, bare or in a complex, may bond to spectators, and not if one of its ligands is their like. Any other bond to one counts as another species, and so as another step. Whether such a layer would form, or last at a process's temperature, isn't tested here. Each reactant and product is at its lowest found, in a cell of its own with the whole layer.", "the_layer_alone_in_rev-vdW-DF2": {"copies_by_their_bonds": {"Si to 1 Co and 2 Si": 6}, "contacts_of_bonding_length_between_copies": {"Si–Si": 6}}, "search": "The learned potential PET-MAD began 18 scans and 40 guesses with the bonds half made, tried tops in 96 further arrangements of the spectators, and refined the lowest. DFT tried 1 of its lowest paths, and a lower one may exist. Moves between sites, of the spectators too, are taken to be faster than the step.", "known_errors": ["Against 15 barriers of small molecules on Ru, Rh, Ir and NiAl, derived from measurements (three are those of functionals that match molecular beams, one of them RPBE), the mean absolute error was 0.41 eV (46% of the mean size) in rev-vdW-DF2, 0.50 (55%) in r²SCAN+rVV10, 0.35 (39%) in optB88-vdW and 0.16 (18%) in RPBE. On average rev-vdW-DF2 put the 7 from the gas 0.56 eV (77%) too low, the 5 splittings on the surface 0.29 eV (31%) too low and the 3 recombinations 0.28 eV (22%) too high. In rev-vdW-DF2, 29 differences between them of over 0.2 eV (0.87 on average) were 58% off, and 86% had the right sign. So rev-vdW-DF2 missed our pass mark (0.2 eV and 25%, with differences under 50% off and 85% right in sign). RPBE met it. Trends between faces are barely tested. No measured case had a halogen, a precursor or a large ligand, or was on Mo or a silicide.", "That check is of clean faces. Among spectators only two values were checked, water's binding among O on Ru and CO's barrier to burning among O on Rh (with 0.44 of a layer, against the measured 0.5), and the mean absolute error was 0.18 eV (20% of the mean size) in rev-vdW-DF2, 0.33 (37%) in r²SCAN+rVV10, 0.18 (21%) in optB88-vdW and 0.27 (30%) in RPBE. These are too few for a pass.", "A lower arrangement may exist. A fragment that is no step's reactant has seldom had such a start.", "Of 161 random states and tops on covered faces, a search twice as long from another seed found one lower by over 0.1 eV for 29 (18%), by 1.12 eV at most, and only a higher one for 25. It found one for 1 of the 2 that had none.", "In 14 random cases with no spin in the narrower cells, VASP's r²SCAN+rVV10 gave the saddles' heights over their two ends within 0.008 eV of this program's on average (1.0% of their mean size), and 0.04 eV at worst."], "outcome": "The top is a saddle that was converged on DFT's forces, with a negative curvature along its mode. DFT relaxations from its two sides gave the structures before and after it. Those could stop at 0.05 eV/Å, so either may be a shelf and no true minimum.", "top_above_the_reactants_eV": {"covered": {"rev-vdW-DF2": 0.26, "r²SCAN+rVV10": 0.28, "optB88-vdW": 0.31, "RPBE": 0.37, "range": "0.11 eV, 36% of their mean size (0.05 eV without RPBE)"}, "clean": {"rev-vdW-DF2": 0.22, "r²SCAN+rVV10": 0.22, "optB88-vdW": 0.27, "RPBE": 0.37}}, "top_above_the_free_molecule_eV": {"covered": {"rev-vdW-DF2": -0.05, "r²SCAN+rVV10": -0.05, "optB88-vdW": -0.05, "RPBE": 0.48, "range": "0.53 eV, 337% of their mean size (0.00 eV without RPBE)", "signs": "differ, but only by RPBE's"}, "clean": {"rev-vdW-DF2": 0.0, "r²SCAN+rVV10": 0.0, "optB88-vdW": 0.02, "RPBE": 0.37}}, "top_above_the_products_eV": {"covered": {"rev-vdW-DF2": 0.89, "r²SCAN+rVV10": 1.23, "optB88-vdW": 0.86, "RPBE": 0.8, "range": "0.43 eV, 46% of their mean size (0.37 eV without RPBE)"}, "clean": {"rev-vdW-DF2": 1.29, "r²SCAN+rVV10": 1.6, "optB88-vdW": 1.28, "RPBE": 1.18}}, "reaction_energy_eV": {"covered": {"rev-vdW-DF2": -0.63, "r²SCAN+rVV10": -0.95, "optB88-vdW": -0.54, "RPBE": -0.42, "range": "0.53 eV, 83% of their mean size (0.41 eV without RPBE)", "signs": "agree"}, "clean": {"rev-vdW-DF2": -1.07, "r²SCAN+rVV10": -1.38, "optB88-vdW": -1.01, "RPBE": -0.81}}, "rise_of_the_top_from_the_clean_face_eV": {"rev-vdW-DF2": -0.05, "r²SCAN+rVV10": -0.05, "optB88-vdW": -0.07, "RPBE": 0.11, "range": "0.18 eV, of values near zero (0.02 eV without RPBE)", "signs": "differ, but only by RPBE's"}, "rates": {"about": "By transition-state theory, at kT/h over the highest in free energy of the top and the two sides, with no tunnelling, diffusion or count of equivalent paths. Where two fragments meet, a constant is per site, and is to be multiplied by both coverages. The adsorbate's atoms vibrate harmonically on a rigid slab, with imaginary modes and those under 50 cm⁻¹ raised to that, which understates the entropy of what is loosely bound. They leave out the layer's own vibrations and the entropy of its arrangements.", "°C": [200, 300, 400], "forward": {"rev-vdW-DF2_zero_point_change_to_the_top_eV": -0.1, "rev-vdW-DF2_prefactor_over_the_top_at_300_°C_per_s": "1.3e+12", "log10_rate_constant_per_s": {"rev-vdW-DF2": [10.4, 10.7, 11.0], "r²SCAN+rVV10": [10.2, 10.5, 10.8], "optB88-vdW": [9.9, 10.3, 10.6], "RPBE": [9.2, 9.7, 10.1], "range": [1.2, 1.0, 0.9], "range_without_RPBE": [0.5, 0.4, 0.4]}}, "backward": {"rev-vdW-DF2_zero_point_change_to_the_top_eV": -0.11, "rev-vdW-DF2_prefactor_over_the_top_at_300_°C_per_s": "3.2e+13", "log10_rate_constant_per_s": {"rev-vdW-DF2": [5.1, 6.7, 7.8], "r²SCAN+rVV10": [1.5, 3.7, 5.2], "optB88-vdW": [5.5, 7.0, 8.0], "RPBE": [6.1, 7.5, 8.5], "range": [4.6, 3.8, 3.3], "range_without_RPBE": [4.0, 3.3, 2.8]}}, "from_the_gas": {"about": "Of an ideal gas that is trapped at every collision, and then either leaves or takes this step, on 15 sites a nm². It assumes a free way to where the path begins, which may be a ready hole in the layer, so the real chance may be orders of magnitude lower.", "collisions_per_site_and_s_at_10_Pa": [13000.0, 12000.0, 11000.0], "log10_chance_per_collision_if_the_way_in_is_free": {"rev-vdW-DF2": [-0.9, -1.0, -1.1], "r²SCAN+rVV10": [-0.9, -1.0, -1.0], "optB88-vdW": [-0.9, -1.0, -1.1], "RPBE": [-6.4, -5.6, -5.0], "range": [5.5, 4.6, 4.0], "range_without_RPBE": [0.0, 0.0, 0.1]}}}, "in_rev-vdW-DF2": {"apart": {"HCl*": "it lies clear of the slab", "Cl*": "Cl to 1 Co and 1 Si", "H*": "H to 1 Co and 1 Si"}, "along_the_path": {"before": {"eV_against_the_top_on_the_structures_mesh": -0.26, "parting_Cl1–H2_Å": 1.32, "bonded": "it lies clear of the slab"}, "top": {"eV_against_the_top_on_the_structures_mesh": 0.0, "parting_Cl1–H2_Å": 1.52, "bonded": "Cl to 1 Si"}, "after": {"eV_against_the_top_on_the_structures_mesh": -1.07, "parting_Cl1–H2_Å": 2.87, "bonded": "Cl to 1 Si; H to 1 Co and 1 Si"}}, "at_the_top": {"bonds_to_the_slab_Å": {"Cl1–Si(s)": [2.65]}, "own_bonds_Å": {"Cl1–H2": 1.52}, "bader_charge_e": -0.26, "bader_charges_e": {"Cl1": -0.44, "H2": 0.18}, "work_function_eV": {"the_layer_alone": 4.97, "with_it": 5.07}, "wavenumbers_cm-1": "603i 58 103 207 438 779", "to_the_nearest_spectators_Å": ["Cl1–Cl(l) 3.38", "Cl1–Cl(l) 4.37", "Cl1–Cl(l) 4.52"], "structure_Å": "Cl1 0.00 0.00 2.42; H2 0.77 0.45 1.20; Si(s) -1.03 -0.21 -0.01; Cl(l) -3.09 0.91 3.46; Cl(l) -1.19 4.11 3.34; Cl(l) 4.36 0.82 3.29"}}, "notes": ["In RPBE the reactant lies above the free molecule at this structure, so barriers and rates from that state mean little there."], "run_times": ["a search for a fragment's layers with the learned potential PET-MAD (144 atoms): 2,757 s on 16 vCPUs (AMD EPYC).", "anneals by molecular dynamics, and relaxations with a learned potential, and not DFT (120 atoms): 123 s on one shared H100.", "relaxations with a learned potential, and not DFT (120 atoms): 1 s on one shared H100.", "rev-vdW-DF2 relaxation of a slab in our DFT code, 3 runs (120 atoms): 65 to 99 s each on 16 vCPUs (AMD EPYC, Intel Xeon).", "rev-vdW-DF2 single point on a slab in our DFT code, with a search for lower electronic states, 3 runs (120 to 122 atoms): 75 to 396 s each on 16 vCPUs (AMD EPYC, Intel Xeon).", "a search for a fragment's poses with the learned potential PET-MAD (110 atoms): 267 s on 16 vCPUs (AMD EPYC).", "a search for a step's saddles with the learned potential PET-MAD, 2 runs (110 to 122 atoms): 2,189 to 2,464 s each on 16 vCPUs (AMD EPYC, Intel Xeon).", "a search for a fragment's poses among spectators with the learned potential PET-MAD (122 atoms): 580 s on 16 vCPUs (AMD EPYC).", "rev-vdW-DF2 search for a saddle and its ends in our DFT code, with the learned potential PET-MAD choosing the steps (122 atoms): 875 s on 16 vCPUs (Intel Xeon).", "r²SCAN+rVV10 single point on a slab in our DFT code, with a search for lower electronic states, 2 runs (120 to 122 atoms): 157 to 248 s each on 16 vCPUs (AMD EPYC, Intel Xeon).", "optB88-vdW single point on a slab in our DFT code, with a search for lower electronic states, 2 runs (120 to 122 atoms): 83 to 121 s each on 16 vCPUs (AMD EPYC, Intel Xeon).", "RPBE single point on a slab in our DFT code, with a search for lower electronic states, 2 runs (120 to 122 atoms): 60 to 107 s each on 16 vCPUs (AMD EPYC, Intel Xeon).", "rev-vdW-DF2 force constants of an adsorbate by finite differences in our DFT code (122 atoms): 842 s on 16 vCPUs (Intel Xeon)."]}